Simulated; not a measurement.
{"series": "F at the O vacancy of amorphous SiO₂ in a stack of amorphous SiO₂ on amorphous InGaZnO₄, by its depth at interface 2, amorphous InGaZnO₄ over amorphous SiO₂", "what_changes": "its depth, and with it the local bonds and strain, which differ from site to site", "about": "These values are gathered from the members' own records, and the series may have further members that aren't given here. A pair of members is compared in the methods that have both. The methods disagree on it if two put it in opposite orders, each by more than any stated margin, and it's otherwise too close to tell if one is within that margin. Signs are counted likewise. A percentage is null where the mean size is within the margin. Agreement between methods doesn't show that they're right.", "quantities": [{"quantity": "the binding energy against the free atoms or radicals, in eV, with the Fermi level at mid-gap in amorphous InGaZnO₄", "methods_and_checks": ["Plane-wave PAW DFT, with waves that fade out about a cutoff of 510 eV and end at 561, the one k-point (¼, ¼, ¼) and 0.01 eV of Gaussian smearing. The meta-GGA r²SCAN and the screened hybrid HSE06 each relaxed all the atoms, at a fixed lattice. The learned potential PET-MAD proposed the forms. Each defect is in its lowest held charge, and a group such as OH is whole unless a note says otherwise. A layer's band edges are calculated apart, in the same functional on a k-mesh, and lined up by the potential at its inner atoms. They are the bulk material's, and lack a thin layer's confinement, though a monolayer's are those of the lone sheet. A crystal's have r²SCAN's shift from spin–orbit coupling, which nothing else has, and a glass's lie in the tails of its bands. Against 10 measured activation energies of H₂'s reaction with dangling bonds and of the H's loss, with zero-point terms, HSE06 was 0.35 eV off on average (16% of their size). That missed our marks, but beat predicting no change between like cases. The others' mean misses were: HISS 0.36 eV (17%), r²SCAN 0.39 eV (18%). At the Si and Ge of a channel, its barriers counted from H₂ in the gas were on average 0.33 eV too low (21%), and its energies to free an H atom 0.48 eV too high (18%). Some of the measured barriers count from H₂ dissolved in the oxide, which could move that first error by 0.1 eV (6%) either way. Those are all in Si, SiGe, SiC or SiO₂, and no other material's, passivant's or step's energy was checked. r²SCAN's anharmonic X–H stretches were on average 2.6% from 12 measured ones, some of them on free surfaces. That failed our check, as it did no better between like cases than predicting no change. Against 10 measured levels of dangling bonds at Si and SiC under SiO₂, HSE06 was 0.58 eV off on average (28% of the gap). That failed our check, as it did no better between like cases than predicting no change. On Si its +1/0 levels were on average 0.31 eV too low (28%), and its 0/−1 levels 0.13 eV too high (12%). On SiC those of a C adatom over a second-layer C, which may not be the measured centre, were 2.01 eV too high (62%). Against 46 measured levels of main-group defects in bulk crystals, placed in the middle of such stacks' channels, HSE06 gave a value for 43, and was 0.13 eV off on average (7% of the gap). That missed our marks, but beat predicting no change between like cases. Against 24 measured levels of transition metals placed likewise, HSE06 was 0.18 eV off on average (13% of the gap). That passed our check. Against 9 measured levels in insulators, which are less surely assigned, HSE06 gave a value for 7, and was 0.54 eV off on average (8% of the insulator's calculated gap), mostly too low. That missed our marks, but beat predicting no change between like cases. Against 36 measured valence offsets at insulators, HSE06 was 0.73 eV off on average (36% of their size), mostly too low. That missed our marks, but beat predicting no change between like cases. HSE06's isotropic hyperfine couplings were a median of 22% from 9 measured ones. That missed our marks, but beat predicting no change between like cases. For amorphous SiO₂ on amorphous InGaZnO₄, the HSE06 barrier for holes from amorphous InGaZnO₄ into amorphous SiO₂, as a mean over its interfaces, is 0.81 eV (51%) under one laboratory's measurement."], "members": [{"member": "at a depth of -0.7 Å (O222, which was bonded to one In, one Si and one Zn)", "note": "At mid-gap HSE06 has the charge +2 when bare, and +1 with the passivant. Bare: In charge +1 the atoms ended in different forms in HSE06 and r²SCAN, so part of their difference is one of structure.", "HSE06": 3.71, "HISS": 3.7, "r²SCAN": 4.32}, {"member": "at a depth of 0.1 Å (O180, which was bonded to two In and one Si)", "note": "At mid-gap HSE06 has the charge +2 when bare, and +1 with the passivant. Bare: In r²SCAN charge +2 lies 1.98 eV lower, by its relaxation alone, once the defect has moved to a site nearby, which isn't counted here. Bare: In charge +1 the atoms ended in different forms in HSE06 and r²SCAN, so part of their difference is one of structure. ", "HSE06": 5.8, "HISS": 5.82, "r²SCAN": 6.38}], "agreement": {"margin": 0.05, "all methods": {"on_each_member's_sign": {"agree": 2, "disagree": 0}, "on_each_pair's_order": {"agree": 1, "disagree": 0}}, "HISS against HSE06": {"on_each_member's_sign": {"agree": 2, "disagree": 0}, "on_each_pair's_order": {"agree": 1, "disagree": 0}, "mean_difference": 0.005, "mean_absolute_difference_as_percent_of_the_mean_size": 0.3, "mean_absolute_difference_in_changes_between_members_as_percent_of_their_mean_size": 1.4}, "r²SCAN against HSE06": {"on_each_member's_sign": {"agree": 2, "disagree": 0}, "on_each_pair's_order": {"agree": 1, "disagree": 0}, "mean_difference": 0.595, "mean_absolute_difference_as_percent_of_the_mean_size": 12.5, "mean_absolute_difference_in_changes_between_members_as_percent_of_their_mean_size": 1.4}}}, {"quantity": "the energy that passivation takes up, in eV, with atoms exchanged with their elements and the Fermi level at mid-gap in amorphous InGaZnO₄", "methods_and_checks": ["Plane-wave PAW DFT, with waves that fade out about a cutoff of 510 eV and end at 561, the one k-point (¼, ¼, ¼) and 0.01 eV of Gaussian smearing. The meta-GGA r²SCAN and the screened hybrid HSE06 each relaxed all the atoms, at a fixed lattice. The learned potential PET-MAD proposed the forms. Each defect is in its lowest held charge, and a group such as OH is whole unless a note says otherwise. A layer's band edges are calculated apart, in the same functional on a k-mesh, and lined up by the potential at its inner atoms. They are the bulk material's, and lack a thin layer's confinement, though a monolayer's are those of the lone sheet. A crystal's have r²SCAN's shift from spin–orbit coupling, which nothing else has, and a glass's lie in the tails of its bands. Against 10 measured activation energies of H₂'s reaction with dangling bonds and of the H's loss, with zero-point terms, HSE06 was 0.35 eV off on average (16% of their size). That missed our marks, but beat predicting no change between like cases. The others' mean misses were: HISS 0.36 eV (17%), r²SCAN 0.39 eV (18%). At the Si and Ge of a channel, its barriers counted from H₂ in the gas were on average 0.33 eV too low (21%), and its energies to free an H atom 0.48 eV too high (18%). Some of the measured barriers count from H₂ dissolved in the oxide, which could move that first error by 0.1 eV (6%) either way. Those are all in Si, SiGe, SiC or SiO₂, and no other material's, passivant's or step's energy was checked. r²SCAN's anharmonic X–H stretches were on average 2.6% from 12 measured ones, some of them on free surfaces. That failed our check, as it did no better between like cases than predicting no change. Against 10 measured levels of dangling bonds at Si and SiC under SiO₂, HSE06 was 0.58 eV off on average (28% of the gap). That failed our check, as it did no better between like cases than predicting no change. On Si its +1/0 levels were on average 0.31 eV too low (28%), and its 0/−1 levels 0.13 eV too high (12%). On SiC those of a C adatom over a second-layer C, which may not be the measured centre, were 2.01 eV too high (62%). Against 46 measured levels of main-group defects in bulk crystals, placed in the middle of such stacks' channels, HSE06 gave a value for 43, and was 0.13 eV off on average (7% of the gap). That missed our marks, but beat predicting no change between like cases. Against 24 measured levels of transition metals placed likewise, HSE06 was 0.18 eV off on average (13% of the gap). That passed our check. Against 9 measured levels in insulators, which are less surely assigned, HSE06 gave a value for 7, and was 0.54 eV off on average (8% of the insulator's calculated gap), mostly too low. That missed our marks, but beat predicting no change between like cases. Against 36 measured valence offsets at insulators, HSE06 was 0.73 eV off on average (36% of their size), mostly too low. That missed our marks, but beat predicting no change between like cases. HSE06's isotropic hyperfine couplings were a median of 22% from 9 measured ones. That missed our marks, but beat predicting no change between like cases. For amorphous SiO₂ on amorphous InGaZnO₄, the HSE06 barrier for holes from amorphous InGaZnO₄ into amorphous SiO₂, as a mean over its interfaces, is 0.81 eV (51%) under one laboratory's measurement."], "members": [{"member": "at a depth of -0.7 Å (O222, which was bonded to one In, one Si and one Zn)", "note": "At mid-gap HSE06 has the charge +2 when bare, and +1 with the passivant. Bare: In charge +1 the atoms ended in different forms in HSE06 and r²SCAN, so part of their difference is one of structure.", "HSE06": -2.93, "HISS": -3.05, "r²SCAN": -3.47}, {"member": "at a depth of 0.1 Å (O180, which was bonded to two In and one Si)", "note": "At mid-gap HSE06 has the charge +2 when bare, and +1 with the passivant. Bare: In r²SCAN charge +2 lies 1.98 eV lower, by its relaxation alone, once the defect has moved to a site nearby, which isn't counted here. Bare: In charge +1 the atoms ended in different forms in HSE06 and r²SCAN, so part of their difference is one of structure. ", "HSE06": -5.02, "HISS": -5.17, "r²SCAN": -5.53}], "agreement": {"margin": 0.05, "all methods": {"on_each_member's_sign": {"agree": 2, "disagree": 0}, "on_each_pair's_order": {"agree": 1, "disagree": 0}}, "HISS against HSE06": {"on_each_member's_sign": {"agree": 2, "disagree": 0}, "on_each_pair's_order": {"agree": 1, "disagree": 0}, "mean_difference": -0.135, "mean_absolute_difference_as_percent_of_the_mean_size": 3.4, "mean_absolute_difference_in_changes_between_members_as_percent_of_their_mean_size": 1.4}, "r²SCAN against HSE06": {"on_each_member's_sign": {"agree": 2, "disagree": 0}, "on_each_pair's_order": {"agree": 1, "disagree": 0}, "mean_difference": -0.525, "mean_absolute_difference_as_percent_of_the_mean_size": 13.2, "mean_absolute_difference_in_changes_between_members_as_percent_of_their_mean_size": 1.4}}}]}